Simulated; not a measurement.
{"formula": "HfRuSi", "space_group": "P-62m", "property": "surface energy and work function", "of": {"face": "(1 1 -2 1)", "terminations": ["2 Si, with 2 Hf at 0.21 Å beneath it as cut", "RuSi, with Hf at 0.43 Å beneath it as cut"]}, "method": {"name": "r²SCAN on a slab", "program": "dft", "known_error": "In our r²SCAN tests, work functions were 0.2 eV too low on average and up to 0.7 (37 faces of 16 crystals), and five elements' mean surface energies within 21% of measurement; compounds' are untested."}, "notes": ["The surface stress is rough: in our test on one face of a metal, it went from 0.8 to 1.9 N/m with the mesh and the thickness.", "The cut breaks 15.9 Hf–Ru (2.90 to 3.02 Å), 12.3 Hf–Si (2.71 to 2.75 Å), 8.8 Ru–Si (2.45 to 2.55 Å), 7.0 Hf–Hf (3.45 Å) and 3.5 Ru–Ru (2.82 Å) bonds per nm², for the two new faces together.", "The slab's two sides differ, so its energy and stress are their means, and any pair of numbers is in the order of the terminations.", "The slab is bare and stoichiometric. A learned potential (PET-OMat) chose its cut and starting positions, from which r²SCAN relaxed it, with its middle held. A reconstruction may have been missed, and no other thickness was tried.", "The values leave out spin–orbit coupling.", "The remaining notes are on the crystal's structure and ground state.", "A real form can lie above another if it is made at high pressure or temperature. DFT can also misrank two forms, as r²SCAN puts rutile above anatase, and hcp Co above bcc."], "caution": "The crystal's structure or ground state is in some doubt; see the notes after the results.", "structure": {"cell": {"a": 6.626, "c": 3.671}, "sites": [["Hf", "3f", 0.415, 0, 0], ["Ru", "3g", 0.7545, 0, 0.5], ["Si", "1a", 0, 0, 0], ["Si", "2d", "1/3", "2/3", 0.5]], "relaxed_in": "r²SCAN", "starting_structure": "a calculated one from the Materials Project", "slab": {"atoms": 45, "thickness_A": 12.3, "surface_cell": {"a": 7.57, "b": 7.57, "gamma": 98.5}}}, "values": {"mean_surface_energy_J_per_m2": 2.13, "work_function_eV": [4.28, 4.58], "mean_tensile_surface_stress_averaged_over_directions_N_per_m": 1.6, "outer_atoms_move_out_from_slab_middle_A": [{"Si": 0.0}, {"Si": 0.01, "Ru": -0.34}]}, "ground_state": {"method": "r²SCAN", "program": "dft", "energy_above_hull_meV_per_atom": 12, "magnetic_order": "none"}, "notes_on_the_results": {"notes": ["The remaining notes are on the crystal's structure and ground state.", "The crystal lies 12 meV per atom above another structure of this formula, one from the Materials Project in space group Ima2."]}, "run_times": {"this_property": ["The learned potential PET-OMat, first guess at the structure, which DFT may not use (9 atoms): 10 s on 4 vCPUs (AMD EPYC).", "The learned potential PET-OMat, screening and relaxations of candidate slabs, 3 runs (at most 112 atoms): from 21 s (1 face) to 5.5 min (11 faces) on 16 vCPUs (AMD EPYC), summing to 7.0 min.", "r²SCAN relaxation in a fixed cell, 3 runs (cell with vacuum): from 27 s (27 atoms, 36 k-points, 5 steps) to 1.7 min (45 atoms, 25 k-points, 6 steps) on 16 vCPUs (AMD EPYC), summing to 3.1 min.", "r²SCAN single point, 3 runs (cell with vacuum): from 25 s (27 atoms, 81 k-points) to 1.9 min (45 atoms, 64 k-points) on 16 vCPUs (AMD EPYC), summing to 3.0 min.", "r²SCAN single point, 3 runs (9 atoms): from 32 s (1,458 k-points) to 2.1 min (1,728 k-points) on 4 vCPUs (AMD EPYC), summing to 4.5 min.", "Together these used 3.8 vCPU-hours.", "These runs were for 3 cuts of its faces together."]}}